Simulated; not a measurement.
{"formula": "Ti6InAl", "space_group": "P-6m2", "property": "electric field gradients and quadrupole couplings", "method": {"name": "r²SCAN", "program": "dft", "known_error": "In our tests on 74 crystals, none a known magnet or with a U, 83 quadrupole couplings lay typically 10% from the measured ones, but small ones can be far off, and in four salts with nearly degenerate d orbitals Fe's Mössbauer splittings were mostly 1.6 to 3 times too large."}, "notes": ["The gradients are for atoms at rest. Vzz is the tensor's principal value of largest size. A coupling is the size of eQVzz/h, for the isotope's tabulated quadrupole moment Q (Stone, IAEA, INDC(NDS)-0833, 2021). A site's number counts its element's sites in the structure's order.", "Spin–orbit coupling is left out, which can move the gradients at and beside In. In our tests it moved some heavy elements' by next to nothing, and Bi's in Bi₂Se₃ by over half.", "The gradients are those of the magnetic state, whose order, uneven filling of the orbitals or slight distortion can give a site a gradient or an asymmetry that the structure's symmetry forbids. Where it makes a site's atoms differ, the largest is given. An NQR line leaves out the hyperfine field of that order, which would split it."], "caution": "Some of these results are doubtful; see the notes after them.", "values": {"sites": {"Ti1": {"Vzz_1e21_V_per_m2": -2.17, "asymmetry": 0.36, "isotope": "49Ti", "quadrupole_coupling_size_MHz": 13.0, "highest_NQR_line_MHz": 2.74}, "Ti2": {"Vzz_1e21_V_per_m2": -1.74, "asymmetry": 0.3, "isotope": "49Ti", "quadrupole_coupling_size_MHz": 10.4, "highest_NQR_line_MHz": 2.21}, "In": {"Vzz_1e21_V_per_m2": 2.31, "asymmetry": 0.0, "isotope": "115In", "quadrupole_coupling_size_MHz": 43.2, "highest_NQR_line_MHz": 7.2}, "Al": {"Vzz_1e21_V_per_m2": 0.11, "asymmetry": 0.0, "Vzz_axis": "along c", "isotope": "27Al", "quadrupole_coupling_size_MHz": 0.391, "highest_NQR_line_MHz": 0.117}}}, "structure": {"cell": {"a": 5.827, "c": 4.731}, "sites": [["Ti", "3j", 0.4971, 0.5029, 0], ["Ti", "3k", 0.8325, 0.1675, 0.5], ["In", "1a", 0, 0, 0], ["Al", "1d", "1/3", "2/3", 0.5]], "relaxed_in": "r²SCAN", "starting_structure": "a calculated one from the Open Quantum Materials Database"}, "ground_state": {"method": "r²SCAN", "program": "dft", "energy_above_hull_meV_per_atom": 16, "magnetic_order": "ferrimagnetic"}, "notes_on_the_results": {"notes": ["By Löwdin's projections, Al's p orbital along the axis of Vzz holds 0.94 electrons, and the two across it 0.93 each on average. These counts move charge from anions to cations, so they compare only between sites with like neighbours, and to about 0.03 electron. In our tests an imbalance of under 0.2 electron followed the gradient poorly.", "At Ti1, Ti2 and In, a coarser mesh of k-points may change the gradient by up to a quarter, or by 0.04 × 10²¹ V/m² where it is small.", "The remaining notes are on the crystal's structure and ground state.", "Its opposed Ti moments are equal, as in an antiferromagnet, and it counts as ferrimagnetic only because no symmetry relates their sites. Only some starts reach its moments, and DFT often gives such a metal moments that the real one lacks, so this one's may not be real."]}, "run_times": {"this_property": ["r²SCAN single point with electric field gradients, 2 runs (8 atoms, spin-polarised): 31 s (1,694 k-points) and 49 s (3,332 k-points) on 16 vCPUs (AMD EPYC).", "r²SCAN single point (8 atoms, 891 k-points, spin-polarised): 77 s on 4 vCPUs (AMD EPYC).", "Together these used 26 vCPU-minutes."]}}